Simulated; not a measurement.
{"formula": "CrFe7Al4", "space_group": "P-3m1", "property": "relaxed structure and formation energy", "method": {"name": "r²SCAN", "program": "dft", "known_error": "On magnetic metals in our tests, it missed measured formation enthalpies by 0.08 eV per atom and volumes by 2% on average. Its competing phases and elements may have used any of our builds. Put on one zero, their energies agreed within 0.13 meV per atom in nine of ten, but about one magnetic run in fifty ended in another state."}, "notes": ["A learned potential took the relaxation's first steps, and DFT finished it. No distortion of lower symmetry was looked for, except any that an order of spins or orbitals brings, so the crystal may be unstable against one.", "The hull is built from a list of measured and predicted phases of these elements, in the same method. Most of those were relaxed by a learned potential and then loosely by DFT, which in a few left the potential's cell as it was.", "In our tests the cohesive energies of 22 transition metals missed by 0.4 eV per atom on average, and a compound carries its elements' errors in proportion.", "The states at the Fermi level are averaged over about 0.1 eV.", "A label such as Fe1 counts that element's sites, in the structure's order.", "The formation energy is relative to antiferromagnetic bcc Cr, ferromagnetic bcc Fe and fcc Al.", "Our list of phases has no other structure of this formula, so none was compared.", "r²SCAN puts the magnetic metals Cr, Fe and Co too low in energy beside many of their compounds, so one that has been made can seem unstable, most of all where that element is among its competing phases. In our tests, the formation energies of CoSb, Co₂P, Zr₂Co, HfCo₂, FeGe, FeSi and Cr₃Si lay about 0.1 to 0.2 eV per atom above measured ones, but those of Pt's alloys with Cr or Fe (CrPt₃, FePt, FePt₃ and Fe₃Pt) lay about as far below.", "r²SCAN can give a metal moments that are too large, or that the real one lacks, and can choose the wrong order."], "caution": "Some of these results are doubtful; see the notes after them.", "values": {"formation_energy_eV_per_atom": -0.133, "energy_above_hull_meV_per_atom": 87, "cohesive_energy_eV_per_atom": 4.34, "band_gap_eV": 0.0, "states_at_fermi_level_per_eV_per_atom": 0.5, "unenhanced_sommerfeld_coefficient_mJ_per_K2_per_mol_of_atoms": 1.17, "density_g_per_cm3": 6.21, "volume_Å3_per_atom": 12.28, "magnetic_order": "antiferromagnetic", "kind_of_order_is_decided_in_this_method": false, "net_moment_μB_per_formula_unit": 0.0, "dimensions_of_bonding": 3, "is_polar": false, "nearest_neighbours_Å": {"Fe–Fe": 2.41, "Fe–Al": 2.46, "Cr–Fe": 2.51}, "neighbours": {"Cr": "8 Fe (6 at 2.51 and 2 at 2.60 Å) and 6 Al at 2.87 Å", "Fe1": "2 Fe at 2.45 Å and 6 Al at 2.50 Å", "Fe2": "4 Fe (1 at 2.45 and 3 at 2.46 Å), 6 Al (3 at 2.56 and 3 at 2.89 Å) and 1 Cr at 2.60 Å", "Fe3": "7 Fe (1 at 2.41, 3 at 2.91 and 3 at 2.95 Å), 4 Al (1 at 2.46 and 3 at 2.49 Å) and 3 Cr at 2.51 Å", "Fe4": "4 Fe (1 at 2.41 and 3 at 2.46 Å) and 7 Al (3 at 2.57, 1 at 2.61 and 3 at 2.88 Å)", "Al1": "10 Fe at 2.50 to 2.89 Å and 4 Al (1 at 2.63 and 3 at 2.86 Å)", "Al2": "10 Fe (7 at 2.46 to 2.56 and 3 at 2.88 Å), 1 Al at 2.63 Å and 3 Cr at 2.87 Å"}, "lowest_mixture_of_other_formulas": [{"formula": "Fe2Al", "space_group": "P-3m1", "share_of_atoms": 0.875, "formation_energy_eV_per_atom": -0.227, "structure_is_from": "Alexandria"}, {"formula": "Cr4Al", "space_group": "I4/m", "share_of_atoms": 0.069, "formation_energy_eV_per_atom": -0.113, "structure_is_from": "Alexandria"}, {"formula": "CrAl", "space_group": "Pm-3m", "share_of_atoms": 0.056, "formation_energy_eV_per_atom": -0.232, "structure_is_by_analogy": true}], "energy_above_that_mixture_meV_per_atom": 87}, "structure": {"cell": {"a": 4.103, "c": 10.109}, "sites": [["Cr", "1a", 0, 0, 0], ["Fe", "1b", 0, 0, 0.5], ["Fe", "2c", 0, 0, 0.2573], ["Fe", "2d", "1/3", "2/3", 0.0832], ["Fe", "2d", "1/3", "2/3", 0.3213], ["Al", "2d", "1/3", "2/3", 0.5794], ["Al", "2d", "1/3", "2/3", 0.8399]], "relaxed_in": "r²SCAN", "before_relaxation": {"source": "a calculated one from the Alexandria database", "space_group": "P-3m1", "cell": {"a": 4.066, "c": 10.156}, "sites": [["Cr", "1a", 0, 0, 0], ["Fe", "1b", 0, 0, 0.5], ["Fe", "2c", 0, 0, 0.2588], ["Fe", "2d", "1/3", "2/3", 0.0787], ["Fe", "2d", "1/3", "2/3", 0.3181], ["Al", "2d", "1/3", "2/3", 0.5782], ["Al", "2d", "1/3", "2/3", 0.8379]]}}, "notes_on_the_results": {"notes": ["The magnetic order is undecided, since the lowest states are too close to rank with confidence.", "In its magnetic order, a distortion shifts atoms by up to 0.06 Å, which is averaged out in the structure that is given."]}, "run_times": {"relaxation_and_ground_state": ["The learned potential PET-OMat, first guess at the structure, which DFT may not use (12 atoms): 9 s on 4 vCPUs (Intel Xeon).", "r²SCAN single point, 3 runs (12 atoms): from 10 s (72 k-points, spin-polarised) to 12 s (400 k-points, light settings) on 4 vCPUs (AMD EPYC), summing to 32 s.", "r²SCAN single point, 42 runs (spin-polarised): from 8 s (12 atoms, 400 k-points, light settings) to 30 s (24 atoms, 288 k-points) on 16 vCPUs (AMD EPYC), summing to 10 min.", "r²SCAN relaxation, 3 runs (12 atoms, 243 k-points, spin-polarised): from 52 s (6 steps) to 6.7 min (9 steps) on 16 vCPUs (AMD EPYC), summing to 10 min.", "r²SCAN single point, 26 runs (spin-polarised): from 16 s to 2.3 min (both of those: 12 atoms, 400 k-points, light settings) on 16 vCPUs (AMD EPYC), summing to 28 min.", "r²SCAN single point, 6 runs (12 atoms, 243 k-points, spin-polarised, light settings): 31 s to 2.5 min each on 4 vCPUs (AMD EPYC), summing to 6.6 min.", "r²SCAN relaxation, 2 runs (spin-polarised): 8 s (12 atoms, 243 k-points, 5 steps) and 61 s (24 atoms, 162 k-points, 6 steps) on 16 vCPUs (AMD EPYC).", "r²SCAN relaxation, with its SCF unconverged (12 atoms, 243 k-points, spin-polarised): 45 s on 16 vCPUs (AMD EPYC).", "r²SCAN single point with band energies (24 atoms, 288 k-points, bands at 102 k-points, spin-polarised): 68 s on 16 vCPUs (AMD EPYC).", "Together these used 14 vCPU-hours."]}}